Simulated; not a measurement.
{"material": "amorphous Al₆₂Si₂₁B₁₇ oxynitride with 47% N", "nominal_atomic_percent": {"Al": 26.96, "B": 7.39, "N": 26.56, "O": 29.95, "Si": 9.13}, "how_its_cells_were_made": "The learned potential PET-MAD-S 1.6 cooled 6 melts of about 100 atoms (starting temperature 3900 to 4200 K) at 110 to 120 K/ps, with its pressure corrected to DFT's, to 45% of their starting temperature, and then to 300 K in a few ps. VASP, in r²SCAN+rVV10 without spin, then relaxed each glass's atoms and volume at 0 K. Springs kept the hot anions from pairing. So fast a quench leaves more disorder than a real glass has, and the composition may really crystallise or unmix.", "cell": "Number 5 of 6. One cell's values scatter about the glass's.", "atoms_in_the_cell": {"Al": 27, "B": 7, "N": 26, "O": 30, "Si": 9}, "structure": {"method": "A learned potential's quench, last relaxed in r²SCAN+rVV10 by our DFT code.", "cubic_cell_side_angstrom": 10.322, "positions_angstrom": {"Al": [[9.67, 5.54, 5.59], [2.32, 4.61, 3.34], [5.07, 9.76, 9.53], [8.96, 8.03, 3.01], [5.41, 1.66, 1.36], [5.8, 7.53, 1.91], [9.39, 3.81, 2.6], [8.64, 3.32, 9.83], [0.53, 8.26, 5.47], [7.33, 10.17, 3.3], [9.87, 0.84, 1.45], [4.03, 3.52, 6.18], [6.4, 9.77, 6.61], [7.1, 8.09, 9.67], [4.64, 6.09, 4.46], [1.01, 4.42, 0.38], [4.88, 8.85, 4.44], [2.76, 5.99, 9.2], [9.74, 0.6, 4.15], [5.29, 2.73, 9.25], [6.82, 3.66, 7.5], [7.99, 0.83, 8.88], [5.07, 7.42, 7.37], [3.33, 1.65, 4.27], [1.6, 1.14, 6.41], [3.07, 9.0, 7.79], [10.22, 7.36, 0.07]], "B": [[0.62, 6.16, 2.28], [8.62, 9.75, 6.42], [8.38, 7.41, 5.93], [2.47, 9.51, 5.09], [7.82, 1.7, 5.82], [0.93, 2.1, 3.63], [5.05, 3.7, 3.44]], "N": [[0.64, 4.73, 2.25], [10.02, 2.12, 2.85], [7.4, 3.04, 5.91], [1.89, 8.55, 4.25], [9.18, 9.87, 2.74], [4.94, 9.28, 7.67], [1.05, 1.17, 4.68], [8.65, 7.19, 9.48], [10.29, 3.86, 9.33], [5.48, 3.5, 0.65], [8.35, 6.18, 6.67], [6.44, 3.61, 3.09], [10.03, 7.12, 1.88], [2.0, 9.6, 6.47], [8.3, 3.94, 1.16], [3.17, 5.14, 5.33], [4.13, 4.63, 2.78], [2.66, 3.47, 0.61], [7.93, 0.69, 6.93], [1.45, 0.83, 1.04], [5.01, 3.61, 7.7], [2.16, 2.74, 3.25], [3.24, 7.02, 7.73], [9.31, 7.35, 4.77], [4.37, 7.6, 3.15], [7.82, 8.61, 6.51]], "O": [[2.1, 4.75, 7.86], [4.97, 7.5, 5.61], [6.39, 6.9, 8.4], [0.62, 8.94, 10.02], [8.74, 4.59, 4.15], [8.1, 1.17, 4.57], [3.11, 9.58, 9.5], [6.54, 0.64, 2.04], [3.1, 2.03, 6.06], [9.82, 9.79, 5.77], [0.95, 2.06, 7.69], [3.9, 1.45, 2.21], [3.64, 10.17, 4.57], [6.17, 9.93, 4.81], [2.57, 8.69, 1.5], [6.41, 5.95, 1.55], [1.27, 6.15, 10.1], [7.13, 2.4, 8.89], [9.02, 1.36, 10.22], [7.11, 8.29, 2.87], [6.11, 5.25, 5.01], [1.97, 6.43, 2.82], [4.66, 2.92, 4.52], [5.6, 8.37, 0.34], [3.96, 5.74, 0.09], [4.97, 1.15, 9.99], [0.96, 6.63, 6.23], [7.74, 4.64, 8.67], [0.08, 4.15, 6.4], [7.01, 9.79, 9.26]], "Si": [[2.68, 7.92, 2.89], [7.97, 6.21, 8.3], [4.05, 4.43, 1.02], [0.67, 3.64, 7.83], [1.9, 9.65, 0.36], [6.77, 4.37, 1.55], [2.46, 2.08, 1.62], [2.36, 5.92, 6.63], [7.19, 4.1, 4.57]]}}, "density": {"method": "The volume that VASP's r²SCAN+rVV10 gave after the learned potential's quench.", "known_error": "It was 4% from the measured density (root mean square) in 45 oxide glasses and dense films.", "g_per_cm3": 2.87}, "thermal_conductivity": {"method": "Calculated by the harmonic theory of Allen and Feldman, in r²SCAN+rVV10 without spin, by our plane-wave PAW DFT code. That relaxed the cell's atoms again at its volume, to 0.003 eV/Å, and found its force constants by perturbation theory, at 500 eV and Γ. They were interpolated to 4×4×4 wavevectors, with the long-ranged forces of the Born charges. A mode's diffusivity sums its couplings to the others by the heat flux, and we gave that sum's delta function a Gaussian's standard deviation of 1.7 meV, which is four spacings of the lower half of the modes. The modes have Bose–Einstein statistics, and the structure is frozen at every temperature. Anharmonicity, the long free paths of sound waves, any electrons' heat and a film's interfaces are left out.", "known_error": "It usually reads low, and it failed its check on films. For about 55 bulk oxide glasses at room temperature, it gave a median 0.8 of the measured value, and 0.65 to 1.1 for eight in ten. About a quarter of those were measured as diffusivities, which we multiplied by our own heat capacities. For 19 oxide and nitride films the median was 0.8 too, but that range was 0.5 to 1.6, and it predicted the changes between one laboratory's films no better than assuming none. In–Zn and In–Ga–Zn oxides read 0.45 to 0.75, and no oxide of Hf or Zr could be checked. Other temperatures are nearly unchecked, and the cold values can be much lower still, as Si₃N₄'s was at 100 K.", "cautions": ["Some of these results are doubtful; see the notes after them."], "at_300_k_w_per_m_k": 1.24, "along_x_y_and_z_at_300_k_w_per_m_k": [1.24, 1.23, 1.24], "by_temperature_w_per_m_k": {"100 K": 0.488, "150 K": 0.766, "200 K": 0.973, "250 K": 1.13, "300 K": 1.24, "400 K": 1.38, "500 K": 1.47, "600 K": 1.52}, "notes_on_the_results": {"cautions": ["In this cell, halving or doubling the Gaussian changes the value at 100 K by 12%."]}}, "dielectric_response": {"method": "Perturbation theory in r²SCAN+rVV10 by our DFT code, on a shifted 2×2×2 mesh, with the ions' part from the harmonic modes at Γ. One soft mode can dominate that part in a cell.", "known_error": "These weren't themselves checked against measurements. In 356 oxide cells both constants were a median 2% above those of a method in VASP, whose static constant erred by about 25% against measured oxides. That one was 1.6 to 1.8 times too high for five of nine films with much La or Zr, and only 0.4 to 0.6 of the four highest measured constants, those of Nb₂O₅, SrTa₂O₆, LaLuO₃ and a bismuth borate.", "electronic_dielectric_constant": 3.27, "static_dielectric_constant": 7.82, "mean_born_charges_e": {"Al": 2.73, "B": 1.92, "N": -2.21, "O": -1.94, "Si": 3.14}}, "run_times": ["r²SCAN+rVV10 relaxation, perturbation theory with a field and Allen–Feldman sums in our DFT code (99 atoms): 240 s on 16 vCPUs (AMD EPYC)."]}